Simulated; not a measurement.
{"formula": "RbTlCuCl5", "space_group": "C2/c", "property": "effective masses", "method": {"name": "r²SCAN+rVV10 without spin–orbit coupling or phonons, as the bare bands' conductivity masses, averaged over each edge's carriers at 300 K", "program": "The DFT code and BoltzTraP2 26.3.1"}, "notes": ["A carrier's mass is the harmonic mean over directions.", "The distance to the next band is the least at one k-point, among the states within 0.1 eV of the edge.", "Coordinates of k are in the reciprocal axes of the conventional cell.", "The remaining notes are on the crystal's structure and ground state.", "r²SCAN binds monovalent Cu in halides too weakly against divalent Cu and the metal, by 0.3 to 0.5 eV for each Cu atom in our tests against measurement. So it makes the real CuCl, CuBr and CuI unstable, and halides with less Cu too stable.", "r²SCAN+rVV10 puts Cu's and Ag's filled d levels too high, so such a compound's gap is typically 1 to 2 eV too narrow, and can close."], "caution": "Some of these results are doubtful; see the notes after them.", "values": {"electron_mass_mₑ": 0.49, "electron_masses_by_direction_mₑ": {"at 11° from c": 1.4, "across that direction": 0.37}, "electron_density_of_states_mass_mₑ": 0.59, "effective_density_of_conduction_states_at_300_K_per_cm3": 1.1e+19, "conduction_bottom_at": "Γ", "distance_to_the_next_conduction_band_eV": 1.06, "hole_mass_mₑ": 4.9, "hole_masses_by_direction_mₑ": {"at 3° from the normal to the bc plane": 3.6, "along b": 4.8, "at 3° from c": 8.0}, "hole_density_of_states_mass_mₑ": 6.4, "effective_density_of_valence_states_at_300_K_per_cm3": 4e+20, "valence_top_at": "near k = (0.14, 0.05, 0.11)", "distance_to_the_next_valence_band_eV": 0.0}, "structure": {"cell": {"a": 8.606, "b": 11.616, "c": 9.769, "beta": 112.43}, "sites": [["Rb", "4e", 0, 0.3534, 0.25], ["Tl", "4a", 0, 0, 0], ["Cu", "4e", 0, 0.6939, 0.25], ["Cl", "4e", 0, 0.079, 0.25], ["Cl", "8f", 0.1075, 0.2103, 0.6049], ["Cl", "8f", 0.188, 0.4214, 0.931]], "relaxed_in": "r²SCAN+rVV10", "starting_structure": "a calculated one from the Alexandria database"}, "ground_state": {"method": "r²SCAN+rVV10", "program": "dft", "energy_above_hull_meV_per_atom": 67, "magnetic_order": "none"}, "notes_on_the_results": {"notes": ["The gap of these bands, 0.24 eV, is well under HSE06's with spin–orbit coupling, 0.81, so their edges may be other states than the real ones, or have other shapes."], "on_the_method": {"known_error": "We have no test on bands as narrow as its holes', whose masses depend strongly on the functional, and whose real carriers often hop as small polarons."}}, "run_times": {"this_property": ["r²SCAN+rVV10 single point with band energies, 7 runs (16 atoms, 48 k-points): from 12 s (bands at 1 k-point) to 45 s (bands at 320 k-points) on 16 vCPUs (Intel Xeon), summing to 3.4 min.", "BoltzTraP2, band interpolation and Boltzmann transport (16 atoms, 7 bands, 475 irreducible k-points): 15 s on 4 vCPUs (AMD EPYC).", "Together these used 55 vCPU-minutes."]}}